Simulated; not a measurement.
{"formula": "Ba3Si2B6O16", "space_group": "P-1", "property": "surface energy and band edges", "of": {"face": "(0 1 0)", "termination": "Ba, with O at 0.44 Å beneath it as cut"}, "method": {"name": "r²SCAN on a slab, with HSE06 for the band edges that are marked so", "program": "dft", "known_error": "In our tests on ten faces, ionisation energies were on average 0.4 eV off in HSE06 and 0.8 in r²SCAN, and up to 1.1 and 1.7 too low (MgO), and seven faces' affinities 0.3 and 0.4 eV off on average, and up to 0.9 and 1.2; the surface energy is untested."}, "notes": ["The band edges are the crystal's own, and leave out the face's states in the gap.", "The cut breaks 23.8 Ba–O (2.69 to 3.18 Å) bonds per nm², for the two new faces together.", "The slab is bare and stoichiometric. A learned potential (PET-OMat) chose its cut and starting positions, from which r²SCAN relaxed it, with its middle held. A reconstruction may have been missed.", "The remaining notes are on the crystal's structure and ground state.", "The gap in r²SCAN is typically 20 to 30% too narrow, by our tests."], "caution": "Some of these results are doubtful; see the notes after them.", "structure": {"cell": {"a": 5.032, "b": 7.572, "c": 8.547, "alpha": 77.17, "beta": 77.73, "gamma": 87.36}, "sites": [["Ba", "1a", 0, 0, 0], ["Ba", "2i", 0.1211, 0.5798, 0.7341], ["Si", "2i", 0.2589, 0.1738, 0.5595], ["B", "2i", 0.3167, 0.7597, 0.296], ["B", "2i", 0.469, 0.3047, 0.9755], ["B", "2i", 0.4787, 0.0916, 0.253], ["O", "2i", 0.0287, 0.7267, 0.3888], ["O", "2i", 0.2003, 0.3242, 0.9943], ["O", "2i", 0.2786, 0.972, 0.6724], ["O", "2i", 0.2847, 0.1783, 0.3665], ["O", "2i", 0.3551, 0.6391, 0.1784], ["O", "2i", 0.3655, 0.9451, 0.2048], ["O", "2i", 0.4041, 0.7715, 0.8954], ["O", "2i", 0.4987, 0.7057, 0.4147]], "relaxed_in": "r²SCAN", "starting_structure": "a measured one from the Crystallography Open Database", "slab": {"atoms": 81, "thickness_A": 22.1, "surface_cell": {"a": 5.03, "b": 8.55, "gamma": 102.3}}}, "values": {"surface_energy_J_per_m2": 0.74, "ionisation_energy_eV": 5.19, "electron_affinity_eV": -1.06, "ionisation_energy_hse06_eV": 6.03, "electron_affinity_hse06_eV": -1.34, "filled_surface_states_above_valence_top_eV": 0.39, "tensile_surface_stress_averaged_over_directions_N_per_m": -0.6, "outer_atoms_move_out_from_slab_middle_A": {"Ba": -0.37}}, "ground_state": {"method": "r²SCAN", "program": "dft", "energy_above_hull_meV_per_atom": 0, "magnetic_order": "none"}, "notes_on_the_results": {"notes": ["The slab's lowest empty level lies 1.6 eV below the crystal's conduction band. It isn't counted as a state of the face, since it is bound by under 0.7 eV, if at all, and so probably spreads into the vacuum.", "The gap is wider than any in our tests, so the band edges may be off by more than in those."]}, "run_times": {"this_property": ["The learned potential PET-OMat, first guess at the structure, which DFT may not use (27 atoms): 15 s on 4 vCPUs (AMD EPYC).", "The learned potential PET-OMat, screening and relaxations of candidate slabs, 4 runs: from 4.0 min (at most 128 atoms, 1 face) to 17 min (at most 128 atoms, 13 faces) on 16 vCPUs, summing to 34 min.", "r²SCAN relaxation in a fixed cell, 8 runs (cell with vacuum): from 25 s (54 atoms, 8 k-points, 6 steps) to 2.1 min (162 atoms, 4 k-points, 8 steps) on 16 vCPUs (AMD EPYC), summing to 8.4 min.", "r²SCAN single point, 15 runs: from 8 s (27 atoms, 48 k-points) to 71 s (162 atoms, 6 k-points, cell with vacuum) on 16 vCPUs (AMD EPYC), summing to 7.2 min.", "r²SCAN single point (27 atoms, 32 k-points): 18 s on 4 vCPUs (AMD EPYC).", "r²SCAN single point with band energies, 4 runs (cell with vacuum): from 64 s (81 atoms, 12 k-points, bands at 29 k-points) to 3.2 min (162 atoms, 6 k-points, bands at 17 k-points) on 16 vCPUs (AMD EPYC), summing to 8.3 min.", "r²SCAN single point with band energies (27 atoms, 24 k-points, bands at 1 k-point): 14 s on 4 vCPUs (AMD EPYC).", "HSE06 single point with band energies (27 atoms, 24 k-points, bands at 3 k-points): 26 s on 16 vCPUs (AMD EPYC).", "HSE06 single point, 2 runs (54 atoms, 6 k-points, cell with vacuum): 16 to 18 min each on 16 vCPUs (AMD EPYC).", "HSE06 single point, 2 runs (108 atoms, 4 k-points, cell with vacuum): 96 min to 1.8 h each on 32 vCPUs (AMD EPYC).", "Together these used 132 vCPU-hours.", "These runs were for 4 cuts of its faces together."]}}